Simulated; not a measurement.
{"material": "A stack of α-In₂Se₃-type Ga₂Se₃ (fourfold side down), α-In₂Se₃-type Ga₂Se₃ (fourfold side up) and α-In₂Se₃-type Ga₂Se₃ (fourfold side down), from the bottom, stacked as AbBcA BaCcB CaAbC", "series": ["3 layers of α-In₂Se₃-type Ga₂Se₃: the stacking changes"], "method": "Plane-wave PAW DFT in VASP, with static nuclei and a dipole correction, for a free-standing stack. It's relaxed in r²SCAN+rVV10 at 480 eV and 12×12 k-points, and again in each of rev-vdW-DF2, optB86b-vdW and LDA, on that method's own lattice. The lattice is the lone layer's. HSE06-D3(BJ) gives single points on the r²SCAN+rVV10 structures, at 350 eV and 6×6 k-points. Levels are generalised Kohn–Sham ones, on the mesh and the lines of symmetry, or for HSE06 on its mesh and at the main method's edges and valleys. Spin–orbit coupling is left out unless it's named, and starts with spin were tried in r²SCAN+rVV10. Each layer's type of structure is assumed, and it may never have been made in that form. The stacking is chosen, and keeps its threefold symmetry. It needn't be the lowest. The FFT grids are set by hand, so that compared runs share them, and VASP warns wherever one is under its accurate size.", "definitions": "A stacking's letters are its planes' sites from the bottom, with capitals for the anions and a space between layers. Two layers are parallel if the sites run the same way from the first plane of each to its second. The binding energy is against the layers alone on the same lattice, per area of one interface, and a spacing is between the facing planes of atoms. The potential's step is the electrostatic potential in the vacuum above less that below, and so is positive where the dipole points up. An electron's vacuum level is that much higher below than above. The polarisation is the dipole per area, which is ε₀ times the step. The moved electrons are those that cross the middle of a gap as the layers are put together.", "known_errors": ["Against measurements, r²SCAN+rVV10's mean absolute error, as a share of their mean, is 16% for the steps of BN's and four dichalcogenides' parallel stacks of 2 to 6 layers (chiefly Wang et al., arXiv:2108.07659, and Cao et al., arXiv:2407.20303; 14 values, mostly too low; 18% in changes between like cases, with 13 of 16 the right way; mark met); 0.3% for hexagonal layers' lattice constants, against their bulk crystals' (11 values, mostly too high; 2.2% in changes between like cases, with 53 of 53 the right way; mark met); 1.6% for the distances between layers' middles, against their bulk crystals' (13 values, mostly too high; 3.4% in changes between like cases, with 67 of 67 the right way; mark met). The marks are our own, and were set beforehand.", "r²SCAN+rVV10's steps are 10% off measured ones in bilayers and 20% in thicker stacks, for BN and dichalcogenides. It puts MoS₂'s above those of WS₂, MoSe₂ and WSe₂, where the one study of all four puts it lowest.", "The LDA has no long-range dispersion. Its binding energies in an early sample of bilayers differ from r²SCAN+rVV10's by 34% (144 cases, mostly below, and 50% at worst).", "Band edges and gaps weren't checked against measurements. These methods' gaps, HSE06's included, are usually under a free layer's quasiparticle gap."], "layers": [{"layer": "α-In₂Se₃-type Ga₂Se₃ (fourfold side down)", "structure": "of α-In₂Se₃'s type", "r²SCAN+rVV10": {"own_lattice_constant_A": 3.776, "strain_percent": 0.0, "size_of_its_own_step_V": 1.285}}, {"layer": "α-In₂Se₃-type Ga₂Se₃ (fourfold side up)", "structure": "of α-In₂Se₃'s type", "r²SCAN+rVV10": {"own_lattice_constant_A": 3.776, "strain_percent": 0.0, "size_of_its_own_step_V": 1.285}}], "each_layer_against_the_one_below": ["antiparallel", "antiparallel"], "lattice_constant_A": {"r²SCAN+rVV10": 3.776, "rev-vdW-DF2": 3.808, "optB86b-vdW": 3.8, "LDA": 3.736}, "binding_energy_meV_per_A2": {"r²SCAN+rVV10": 16.19, "LDA": 9.85}, "spacings_from_the_bottom_A": {"r²SCAN+rVV10": [3.213, 3.289], "rev-vdW-DF2": [3.092, 3.216], "optB86b-vdW": [3.095, 3.211], "LDA": [2.976, 3.097]}, "potential's_step_mV": {"r²SCAN+rVV10": -1262.9, "rev-vdW-DF2": -1074.0, "optB86b-vdW": -1090.0, "LDA": -1172.7, "HSE06-D3(BJ)": -1310.4}, "methods_agree_on_its_sign": "yes", "polarisation_pC_per_m": {"r²SCAN+rVV10": -11.182, "rev-vdW-DF2": -9.509, "optB86b-vdW": -9.651, "LDA": -10.383, "HSE06-D3(BJ)": -11.603}, "rise_of_the_mean_potential_at_the_atoms_from_each_layer_to_the_next_mV": {"r²SCAN+rVV10": [40.5, -24.3], "rev-vdW-DF2": [54.7, -34.2], "rev-vdW-DF2 with spin–orbit coupling": [55.2, -34.2], "optB86b-vdW": [52.9, -33.5], "LDA": [64.4, -40.4], "HSE06": [35.1, -19.8]}, "electrons_moved_up_across_each_gap_1e12_per_cm2": {"r²SCAN+rVV10": [-0.92, 0.64]}, "gap_eV": {"r²SCAN+rVV10": 1.193, "rev-vdW-DF2": 0.595, "rev-vdW-DF2 with spin–orbit coupling": 0.586, "optB86b-vdW": 0.647, "LDA": 0.689, "HSE06": 1.595}, "valence_and_conduction_edges_against_the_vacuum_above_eV": {"r²SCAN+rVV10": [-6.34, -5.147], "rev-vdW-DF2": [-6.139, -5.544], "rev-vdW-DF2 with spin–orbit coupling": [-6.117, -5.531], "optB86b-vdW": [-6.103, -5.456], "LDA": [-6.116, -5.427], "HSE06": [-6.59, -4.995]}, "their_places": {"r²SCAN+rVV10": ["0.32 of the way from Γ to M, with 71%, 28% and 0% on the layers from the bottom", "Γ, with 15%, 46% and 39% on the layers from the bottom"], "rev-vdW-DF2 with spin–orbit coupling": ["0.33 of the way from Γ to M, with 74%, 26% and 0% on the layers from the bottom", "Γ, with 21%, 43% and 36% on the layers from the bottom"], "HSE06": ["0.32 of the way from Γ to M, with 67%, 33% and 0% on the layers from the bottom", "Γ, with 15%, 46% and 39% on the layers from the bottom"]}, "r²SCAN+rVV10_structure": {"cell_A": [[3.2704, -1.8882, 0.0], [3.2704, 1.8882, 0.0], [0.0, 0.0, 40.0]], "fractional_positions": {"Se": "0.0000 0.0000 0.1832; 0.3333 0.3333 0.2696; 0.0000 0.0000 0.3405; 0.3333 0.3333 0.4208; 0.6667 0.6667 0.4916; 0.3333 0.3333 0.5780; 0.6667 0.6667 0.6602; 0.0000 0.0000 0.7466; 0.6667 0.6667 0.8174", "Ga": "0.3333 0.3333 0.2115; 0.6667 0.6667 0.3096; 0.0000 0.0000 0.4516; 0.6667 0.6667 0.5497; 0.0000 0.0000 0.6885; 0.3333 0.3333 0.7866"}}, "run_times": ["r²SCAN+rVV10 relaxation in VASP, 2 runs (5 atoms): 292 to 775 s each on 8 vCPUs (AMD EPYC).", "r²SCAN+rVV10 relaxation in VASP (15 atoms): 2,086 s on 32 vCPUs (AMD EPYC).", "r²SCAN+rVV10 relaxation in VASP (5 atoms): 367 s on 16 vCPUs (AMD EPYC).", "r²SCAN+rVV10 single point and bands in VASP (15 atoms): 815 s on 32 vCPUs (Intel Xeon).", "rev-vdW-DF2 relaxation in VASP, 2 runs (5 atoms): 165 to 254 s each on 8 vCPUs (AMD EPYC).", "rev-vdW-DF2 relaxation in VASP (15 atoms): 1,321 s on 16 vCPUs (Intel Xeon).", "rev-vdW-DF2 single point and bands in VASP (15 atoms): 523 s on 32 vCPUs (AMD EPYC).", "rev-vdW-DF2 single point and bands with spin–orbit coupling in VASP (15 atoms): 1,670 s on 32 vCPUs (Intel Xeon).", "optB86b-vdW relaxation in VASP, 2 runs (5 atoms): 199 to 291 s each on 8 vCPUs (AMD EPYC).", "optB86b-vdW relaxation in VASP (15 atoms): 1,068 s on 16 vCPUs (Intel Xeon).", "optB86b-vdW single point and bands in VASP (15 atoms): 260 s on 32 vCPUs (AMD EPYC).", "LDA relaxation in VASP, 2 runs (5 atoms): 109 to 122 s each on 8 vCPUs (AMD EPYC).", "LDA relaxation in VASP (15 atoms): 568 s on 16 vCPUs (Intel Xeon).", "LDA single point and bands in VASP (15 atoms): 235 s on 32 vCPUs (AMD EPYC).", "r²SCAN+rVV10 single points with spin in VASP (15 atoms): 1,486 s on 32 vCPUs (Intel Xeon).", "r²SCAN+rVV10 single points of the layers, together and alone, in VASP (15 atoms): 826 s on 32 vCPUs (Intel Xeon).", "HSE06-D3(BJ) single point in VASP (15 atoms): 1,519 s on 32 vCPUs (AMD EPYC)."]}